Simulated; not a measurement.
{"formula": "La2FeN3", "space_group": "Immm", "property": "effective masses", "method": {"name": "r²SCAN without spin–orbit coupling or phonons, as the bare bands' conductivity masses, averaged over each edge's carriers at 300 K", "program": "The DFT code and BoltzTraP2 26.3.1", "known_error": "We have no test on magnets, whose masses depend strongly on the functional."}, "notes": ["A carrier's mass is the harmonic mean over directions.", "The distance to the next band is the least at one k-point, among the states within 0.1 eV of the edge.", "The moments are held in their order, which a real crystal may have lost at 300 K. Another order, even of nearly the same energy, can halve or double a heavy mass.", "The remaining notes are on the crystal's structure and ground state.", "r²SCAN can choose the wrong magnetic order, or give one to a crystal that really has none."], "caution": "Some of these results are doubtful; see the notes after them.", "values": {"electron_mass_mₑ": 0.49, "electron_masses_by_direction_mₑ": {"along a": 0.25, "along c": 0.57, "along b": 2.6}, "electron_density_of_states_mass_mₑ": 1.5, "effective_density_of_conduction_states_at_300_K_per_cm3": 4.4e+19, "distance_to_the_next_conduction_band_of_its_spin_eV": 0.18, "hole_mass_mₑ": 1.4, "hole_masses_by_direction_mₑ": {"along c": 0.88, "along a": 1.4, "along b": 2.9}, "hole_density_of_states_mass_mₑ": 3.4, "effective_density_of_valence_states_at_300_K_per_cm3": 1.6e+20, "distance_to_the_next_valence_band_of_its_spin_eV": 0.13}, "structure": {"cell": {"a": 3.696, "b": 3.811, "c": 12.719}, "sites": [["La", "4i", 0, 0, 0.3531], ["Fe", "2a", 0, 0, 0], ["N", "2d", 0.5, 0, 0.5], ["N", "4i", 0, 0, 0.1555]], "relaxed_in": "r²SCAN", "starting_structure": "a calculated one, made by putting other elements into a structure from the Materials Project or the Crystallography Open Database and relaxing it with the learned potential PET-OMat"}, "ground_state": {"method": "r²SCAN", "program": "dft", "energy_above_hull_meV_per_atom": 0, "magnetic_order": "antiferromagnetic"}, "notes_on_the_results": {"notes": ["The real crystal may be a metal, without these band edges.", "The magnetic cell is twice as large as the crystal's primitive cell. That folds the bands, so the next band can be the same one, brought from another wavevector.", "The remaining notes are on the crystal's structure and ground state.", "Without a U, the gap in r²SCAN of a compound with moments on an open d shell can be several times too narrow."]}, "run_times": {"this_property": ["r²SCAN single point with band energies, 6 runs (12 atoms, 200 k-points, spin-polarised): from 12 s (bands at 2 k-points) to 44 s (bands at 283 k-points) on 16 vCPUs (AMD EPYC), summing to 2.7 min.", "BoltzTraP2, band interpolation and Boltzmann transport (12 atoms, 12 bands, 598 irreducible k-points): 13 s on 4 vCPUs (AMD EPYC).", "Together these used 44 vCPU-minutes."]}}